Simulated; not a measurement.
{"formula": "Sc3CoGa2", "space_group": "Pnma", "property": "electric field gradients and quadrupole couplings", "method": {"name": "r²SCAN", "program": "dft", "known_error": "In our tests on 74 crystals, none a known magnet or with a U, 83 quadrupole couplings lay typically 10% from the measured ones, but small ones can be far off, and in four salts with nearly degenerate d orbitals Fe's Mössbauer splittings were mostly 1.6 to 3 times too large."}, "notes": ["The gradients are for atoms at rest. Vzz is the tensor's principal value of largest size. A coupling is the size of eQVzz/h, for the isotope's tabulated quadrupole moment Q (Stone, IAEA, INDC(NDS)-0833, 2021). A site's number counts its element's sites in the structure's order.", "The gradients are those of the magnetic state, whose order, uneven filling of the orbitals or slight distortion can give a site a gradient or an asymmetry that the structure's symmetry forbids. Where it makes a site's atoms differ, the largest is given. An NQR line leaves out the hyperfine field of that order, which would split it.", "The remaining notes are on the crystal's structure and ground state.", "r²SCAN puts the magnetic metals Cr, Fe and Co too low in energy beside many of their compounds, so one that has been made can seem unstable, most of all where that element is among its competing phases.", "r²SCAN can give a metal moments that are too large, or that the real one lacks, and can choose the wrong order."], "caution": "Some of these results are doubtful; see the notes after them.", "structure": {"cell": {"a": 10.999, "b": 4.172, "c": 9.75}, "sites": [["Sc", "4c", 0.0481, 0.25, 0.1353], ["Sc", "4c", 0.2328, 0.25, 0.8101], ["Sc", "4c", 0.3671, 0.25, 0.0797], ["Co", "4c", 0.1196, 0.25, 0.3927], ["Ga", "4c", 0.314, 0.25, 0.5084], ["Ga", "4c", 0.4904, 0.25, 0.8281]], "relaxed_in": "r²SCAN", "starting_structure": "a calculated one from the Alexandria database"}, "values": {"sites": {"Sc1": {"Vzz_1e21_V_per_m2": -2.32, "asymmetry": 0.45, "isotope": "45Sc", "quadrupole_coupling_size_MHz": 12.4, "highest_NQR_line_MHz": 2.59}, "Sc2": {"Vzz_1e21_V_per_m2": -1.99, "asymmetry": 0.64, "isotope": "45Sc", "quadrupole_coupling_size_MHz": 10.6, "highest_NQR_line_MHz": 2.17}, "Sc3": {"Vzz_1e21_V_per_m2": 2.77, "asymmetry": 0.49, "isotope": "45Sc", "quadrupole_coupling_size_MHz": 14.7, "highest_NQR_line_MHz": 3.08}, "Co": {"Vzz_1e21_V_per_m2": 8.18, "asymmetry": 0.08, "isotope": "59Co", "quadrupole_coupling_size_MHz": 83.1, "highest_NQR_line_MHz": 17.8}, "Ga1": {"Vzz_1e21_V_per_m2": -5.26, "asymmetry": 0.66, "Vzz_axis": "towards a neighbouring Co", "isotope": "69Ga", "quadrupole_coupling_size_MHz": 21.7, "highest_NQR_line_MHz": 11.6}, "Ga2": {"Vzz_1e21_V_per_m2": 11.7, "asymmetry": 0.25, "Vzz_axis": "at 88° to its shortest bond (to Co)", "isotope": "69Ga", "quadrupole_coupling_size_MHz": 48.5, "highest_NQR_line_MHz": 24.5}}}, "ground_state": {"method": "r²SCAN", "program": "dft", "energy_above_hull_meV_per_atom": 68, "magnetic_order": "antiferromagnetic"}, "notes_on_the_results": {"notes": ["By Löwdin's projections, Ga1's p orbital along the axis of Vzz holds 1.00 electrons, and the two across it 0.97 each on average; Ga2's p orbital along the axis of Vzz holds 0.81 electrons, and the two across it 1.03 each on average. These counts move charge from anions to cations, so they compare only between sites with like neighbours, and to about 0.03 electron. In our tests such counts followed large changes of a gradient, but not always those of about 10%.", "At Sc1, Sc2, Sc3 and Co, a coarser mesh of k-points may change the gradient by up to a quarter, or by 0.04 × 10²¹ V/m² where it is small."]}, "run_times": {"this_property": ["r²SCAN single point with electric field gradients, 2 runs (24 atoms, spin-polarised): 8.2 min (216 k-points) and 18 min (440 k-points) on 16 vCPUs (Intel Xeon).", "r²SCAN single point (24 atoms, 216 k-points, spin-polarised): 7.1 min on 16 vCPUs (Intel Xeon).", "Together these used 8.9 vCPU-hours."]}}